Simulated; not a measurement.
{"formula": "YAl3N4", "space_group": "Cm", "property": "a dopant's or impurity's charge states, levels and formation energy", "of": {"defect": "C on Al's site", "site": ["Al", "2a", 0.2359, 0, 0.8852]}, "series": ["Guests on Al's site in YAl3N4 (Cm)", "C on Al's site in different crystals"], "results": {"r²SCAN": {"method": {"name": "r²SCAN supercell at one k-point, searched from several starting structures in PBEsol, corrected for its size, and set against HSE06's band edges, with the energies of the states that are stable or nearly so from a larger supercell of 144 atoms", "program": "VASP 6.6.1 for the supercells and the alignment of the band edges, and our DFT code for the host's permittivities, gap in HSE06 and competing phases, with our own scripts for the search, the relaxations and the size correction", "known_error": "As it's run here, 16 levels of single donors were 0.12 eV from measured ones on average, or 39% of their mean depth. It gave no value for 4 more, which may be the harder ones. The tests of the method as it's run here weren't blind: the calculation, and our rules for which values count, were refined after results on those cases had been seen, though nothing was fitted to them. With earlier builds and no larger supercell, a blind test missed our pass mark on 20 donors, whose depths were 0.15 eV from measured ones on average (75% of the mean depth). Formation energies were checked only for 8 interstitial 3d metals in Si, and were 0.43 eV (16%) from measured ones on average, and mostly too low.", "formation_energies": "They are VASP's, all lowered by 0.08 eV, which is our DFT code's difference from it on single points at a charge of +1, each with its own elements. That is because VASP's PAW files here are lighter."}, "values": {"host_band_gap_in_HSE06_eV": 3.71, "stable_charges": [1, -1], "further_charges_may_be_stable": true, "transition_levels": [{"charges": "+1/-1", "above_valence_band_eV": 2.59, "below_conduction_band_eV": 1.12}], "formation_energy_with_fermi_level_at_valence_band_top_eV": {"+1": 0.77, "0": 3.43, "-1": 5.96, "-2": 9.75}, "formation_energy_with_fermi_level_in_mid_gap_eV": 2.63, "growth_for_these_energies": {"favours_the_defect": "most", "chemical_potentials_from_elements_at_0_K_eV": {"C": 0.0, "Al": -2.23}, "in_equilibrium_with": ["the phases into which the crystal would decompose, in its place", "elemental C", "N₂ gas at 1000 K and 1 bar", "solid AlN from the Materials Project"]}, "capture_of_a_carrier": {"charge_before": -1, "captures": "hole", "zero_phonon_line_eV": 2.53, "relaxation_energy_eV": 1.16, "mean_phonon_energy_meV": null, "huang_rhys_factor": null, "classical_barrier_to_nonradiative_capture_eV": null, "emission_peak_if_radiative_eV": 1.36, "emission_width_at_300_K_eV": null}}, "bader_charges": {"method": "Bader's partition of r²SCAN's density in our DFT code, on VASP's structures and spins, in units of e. They are usually much smaller than formal charges.", "by_the_cell's_charge": {"+1": {"guest": 1.36, "atom_that_it_replaces": 2.47, "nearest_neighbours": [{"element": "N", "count": 3, "mean_charge": -1.77, "in_the_perfect_crystal": -2.36}]}, "−1": {"guest": 0.54, "atom_that_it_replaces": 2.47, "nearest_neighbours": [{"element": "N", "count": 2, "mean_charge": -1.87, "in_the_perfect_crystal": -2.36}]}}}, "second_code": {"method": "Our DFT code repeated the stable states in r²SCAN as single points on VASP's structures and spins, with its own PAW files and its own energies of the elements. It then searched each for a lower electronic state, with the spin free and the atoms held. The structures, the band edges, any change in a larger supercell and any hydrogen-like estimate are taken from the first calculation, so those aren't checked.", "levels_above_valence_band": {"(+1/−1)": {"VASP_eV": 2.59, "difference_as_percent_of_the_gap": 0.7}}, "formation_energy_from_the_elements_in_mid_gap": {"VASP_eV": 4.94, "dft_eV": 4.86, "difference_as_percent": -1.7}, "search_by_charge": {"+1": "It found no state more than 0.05 eV lower.", "−1": "It found no state more than 0.05 eV lower."}}, "g0w0": {"method": "Our DFT code ran G₀W₀ from r²SCAN, without spin–orbit coupling, on the host's own cell, with a k-mesh of 4×3×4, and on the defect's closed shells, with the supercell's 72 sites and one k-point. A closed shell's quasiparticle gives the level with the atoms held, and our own code corrects that for the cell's size, taking its charge as a point. VASP's energy of the relaxation that follows is added where an electron leaves, and subtracted where one arrives. A level that takes several electrons at once is the mean of its steps. These levels weren't converged in the cell's size or checked against measurements, and a d or f level can depend strongly on the functional from which G₀W₀ starts.", "host's_gap_eV": 4.09, "levels": {"(+1/−1)": {"r²SCAN's_level_as_percent_of_HSE06's_gap": 70, "G₀W₀'s_level_above_its_valence_band_eV": 2.66, "as_percent_of_its_gap": 65, "steps": [{"from_charge": 1, "to_charge": 0, "G₀W₀'s_level_with_the_atoms_held_eV": 3.63, "r²SCAN's_relaxation_energy_eV": 0.92, "change_in_a_larger_supercell_eV": 0.11}, {"from_charge": -1, "to_charge": 0, "G₀W₀'s_level_with_the_atoms_held_eV": 1.25, "r²SCAN's_relaxation_energy_eV": 1.16, "change_in_a_larger_supercell_eV": 0.09}]}}}}, "HSE06": {"method": {"name": "HSE06 supercell at one k-point, with the atoms relaxed from where r²SCAN left them after a search in PBEsol, and corrected for its size, with r²SCAN's changes of energy in a larger supercell of 144 atoms", "program": "Our DFT code, after the semilocal runs in VASP 6.6.1, with our own scripts for the search, the relaxations and the size correction", "known_error": "As it's run here, 19 levels of single donors were 0.10 eV from measured ones on average, or 32% of their mean depth. It gave no value for 1 more, which may be the harder ones. The tests of the method as it's run here weren't blind: the calculation, and our rules for which values count, were refined after results on those cases had been seen, though nothing was fitted to them. With an earlier build of VASP, no larger supercell and the atoms held, a blind test missed our pass mark on 20 donors, whose depths were 0.13 eV from measured ones on average (59% of the mean depth)."}, "values": {"host_band_gap_eV": 3.73, "stable_charges": [1, -1], "further_charges_may_be_stable": true, "transition_levels": [{"charges": "+1/-1", "above_valence_band_eV": 2.61, "below_conduction_band_eV": 1.12}]}}, "DD-RSH-CAM": {"method": {"name": "DD-RSH-CAM supercell at one k-point, with the atoms relaxed from where r²SCAN left them after a search in PBEsol, and corrected for its size, with r²SCAN's changes of energy in a larger supercell of 144 atoms", "program": "Our DFT code, after the semilocal runs in VASP 6.6.1, with our own scripts for the search, the relaxations and the size correction", "known_error": "As it's run here, 20 levels of single donors were 0.15 eV from measured ones on average, or 50% of their mean depth, and mostly too deep. The tests of the method as it's run here weren't blind: the calculation, and our rules for which values count, were refined after results on those cases had been seen, though nothing was fitted to them. With an earlier build of VASP, no larger supercell and the atoms held, a blind test missed our pass mark on 17 donors, whose depths were 0.19 eV from measured ones on average (79% of the mean depth)."}, "values": {"host_band_gap_eV": 4.26, "stable_charges": [1, -1], "further_charges_may_be_stable": true, "transition_levels": [{"charges": "+1/-1", "above_valence_band_eV": 3.03, "below_conduction_band_eV": 1.23}]}}}, "formation_energy_from_the_elements_in_mid_gap": {"about": "The guest comes from its element at 0 K, and any atom that it replaces returns to its own, so no compound limits their chemical potentials. The Fermi level is in the middle of HSE06's gap, and each method has its own lowest charge there. The elements have r²SCAN's structures and magnetic orders in each method, but for weak moments and moves worth under 0.05 eV, and any change that r²SCAN found in a larger supercell is added in each. Unless it's noted otherwise, the r²SCAN and rev-vdW-DF2 values are VASP's, shifted by our DFT code's difference from it on single points in r²SCAN. The HSE06 value comes from the same code and supercells as its levels, with no dispersion forces. The rev-vdW-DF2 value comes from single points in VASP on r²SCAN's structures and spins, at each charge within 0.5 eV of the lowest in r²SCAN. HSE06's and rev-vdW-DF2's formation energies haven't been checked against measurements.", "r²SCAN": {"program": "VASP, shifted towards our DFT code", "charge": 1, "energy_eV": 4.86}, "HSE06": {"program": "our DFT code", "charge": 1, "energy_eV": 4.73, "by_charge_with_fermi_level_at_valence_band_top_eV": {"+1": 2.87, "−1": 8.08}}, "rev-vdW-DF2": {"program": "VASP, shifted towards our DFT code", "charge": 1, "energy_eV": 4.65}, "agreement": {"on_the_sign": "they agree", "spread_eV": 0.21, "spread_as_percent_of_the_mean_size": 4}}, "explaining_quantities": {"about": "These are for the first supercell, and the charges that came out stable, except those whose energy is only an estimate. Each functional relaxes from the last one's structure, and stops once it's predicted to gain under 8 meV more (16 in r²SCAN, after its first step), so distances may be a few hundredths of an Å off its own minimum, or still the last one's. One k-point can split bonds that should be equal, by as much as 6% for a soft centre in a narrow gap, and so a splitting of that size doesn't show a real distortion. A guest's move off its site may be false too. Orbitals are Kohn–Sham ones at the supercell's one k-point, which misses the band edges, and count from that functional's own valence-band top with no correction for the cell's charge, so they aren't transition levels. The nearest atoms needn't all be bonded.", "host_band_edges_on_r²SCAN's_structure_with_the_mean_potentials_aligned": {"r²SCAN": {"valence_band_top_eV": 0.0, "conduction_band_bottom_eV": 2.99}, "HSE06": {"valence_band_top_eV": -0.67, "conduction_band_bottom_eV": 3.04}}, "host_static_permittivity_in_r²SCAN_principal_values": [9.7, 9.8, 11.6], "r²SCAN": {"moments_and_shares": "within VASP's atomic spheres", "nearest_atoms_of_the_replaced_atom_Å": {"N": [1.91, 1.93, 1.93, 2.06]}, "by_charge": {"+1": {"nearest_atoms_Å": {"N": [1.36, 1.38, 1.42], "Al": [2.68]}, "guest_off_its_site_Å": 0.87, "largest_move_of_a_host_atom_Å": 0.85, "the_cell's_moment_μB": 0, "highest_filled_orbital": {"eV": -0.02, "percent_on_the_guest": 0}, "lowest_empty_orbital": {"eV": 2.82, "percent_on_the_guest": 5}}, "-1": {"nearest_atoms_Å": {"N": [1.36, 1.38], "Al": [2.31, 2.38]}, "guest_off_its_site_Å": 1.2, "largest_move_of_a_host_atom_Å": 1.21, "the_cell's_moment_μB": 0, "highest_filled_orbital": {"eV": 0.85, "percent_on_the_guest": 24}, "lowest_empty_orbital": {"eV": 3.14, "percent_on_the_guest": 39}}}}, "HSE06": {"moments_and_shares": "Hirshfeld's and Voronoi's, in our DFT code", "nearest_atoms_of_the_replaced_atom_Å": {"N": [1.91, 1.93, 1.93, 2.07]}, "by_charge": {"+1": {"nearest_atoms_Å": {"N": [1.35, 1.37, 1.42], "Al": [2.67]}, "guest_off_its_site_Å": 0.87, "largest_move_of_a_host_atom_Å": 0.86, "the_cell's_moment_μB": 0, "highest_filled_orbital": {"eV": 0.08, "percent_on_the_guest": 1}, "lowest_empty_orbital": {"eV": 3.68, "percent_on_the_guest": 3}}, "-1": {"nearest_atoms_Å": {"N": [1.36, 1.37], "Al": [2.31, 2.39]}, "guest_off_its_site_Å": 1.2, "largest_move_of_a_host_atom_Å": 1.21, "the_cell's_moment_μB": 0, "highest_filled_orbital": {"eV": 0.93, "percent_on_the_guest": 29}, "lowest_empty_orbital": {"eV": 4.11, "percent_on_the_guest": 33}}}}, "DD-RSH-CAM": {"moments_and_shares": "Hirshfeld's and Voronoi's, in our DFT code", "nearest_atoms_of_the_replaced_atom_Å": {"N": [1.91, 1.93, 1.93, 2.07]}, "by_charge": {"+1": {"nearest_atoms_Å": {"N": [1.35, 1.37, 1.41], "Al": [2.67]}, "guest_off_its_site_Å": 0.87, "largest_move_of_a_host_atom_Å": 0.86, "the_cell's_moment_μB": 0, "highest_filled_orbital": {"eV": 0.14, "percent_on_the_guest": 1}, "lowest_empty_orbital": {"eV": 4.38, "percent_on_the_guest": 2}}, "-1": {"nearest_atoms_Å": {"N": [1.36, 1.37], "Al": [2.31, 2.39]}, "guest_off_its_site_Å": 1.19, "largest_move_of_a_host_atom_Å": 1.22, "the_cell's_moment_μB": 0, "highest_filled_orbital": {"eV": 1.04, "percent_on_the_guest": 30}, "lowest_empty_orbital": {"eV": 4.92, "percent_on_the_guest": 25}}}}}, "structure": {"host": {"relaxed_in": "r²SCAN", "relaxed_by": "our DFT code", "cell": {"a": 11.845, "b": 3.271, "c": 5.736, "beta": 118.34}, "sites": [["Y", "2a", 0, 0, 0], ["Al", "2a", 0.2359, 0, 0.8852], ["Al", "2a", 0.4979, 0, 0.4855], ["Al", "2a", 0.7508, 0, 0.414], ["N", "2a", 0.053, 0, 0.6809], ["N", "2a", 0.3036, 0, 0.2896], ["N", "2a", 0.5731, 0, 0.2669], ["N", "2a", 0.7878, 0, 0.784]], "starting_structure": "an ordered model of a disordered alloy, made by putting other elements into a structure from the Materials Project or the Crystallography Open Database and relaxing it with the learned potential PET-OMat"}, "defect_in_r²SCAN": {"supercell_vectors_Å": [[0.0, -9.812, 0.0], [9.133, 0.0, 5.029], [-8.634, -4.906, 5.067]], "the_16_nearest_atoms_from_the_guest_by_charge_Å": {"+1": [["N", 0.85, -1.06, 0.06], ["N", -1.33, -0.14, -0.3], ["N", 0.56, 1.3, 0.1], ["Al", 1.38, 1.46, -1.77], ["Al", -1.81, 1.52, -1.3], ["Al", 1.4, -1.73, -1.72], ["Al", -1.75, -1.91, -1.22], ["N", -0.36, 1.49, -2.45], ["N", -0.33, -1.85, -2.36], ["Y", 2.48, 1.25, 1.34], ["Al", -0.22, 2.97, 0.83], ["Y", -2.94, -0.23, 1.36], ["N", 2.35, -0.15, -2.33], ["Y", 2.49, -1.87, 1.35], ["N", -0.45, -0.26, 3.38], ["N", -1.78, 3.07, -0.21]], "-1": [["N", 1.18, -0.58, -0.33], ["N", -0.66, 0.88, -0.83], ["Al", 0.39, -2.24, 0.39], ["Al", -1.23, -0.82, -1.86], ["Y", -2.23, 1.01, 0.83], ["N", -1.16, -2.37, -0.75], ["Al", -0.09, 2.65, -1.21], ["N", 0.28, -0.74, -2.93], ["Al", 2.0, -0.6, -2.23], ["N", 0.17, 1.08, 3.0], ["Al", -0.76, -0.56, 3.09], ["Y", 3.11, -0.61, 0.85], ["N", 0.22, -2.22, 2.43], ["N", -2.43, -0.54, 2.27], ["N", 1.55, 2.99, -0.34], ["Y", -2.59, -2.21, 0.95]]}}}, "notes": {"on all the methods": ["Charges from +1 to −2 were calculated, in a supercell of 72 atoms whose images lie 9.8 Å apart. There, at one mean-value k-point, away from Γ, VASP relaxed 136 defect structures with PBEsol, and then, with r²SCAN, the best at each charge that the defect held. A relaxation stops, often at its first step in the second functional, once it is predicted to gain under 4 meV more in the first or 8 meV in the second (16 after its first step), and that gain is counted. One that runs out of steps may have up to 50 meV left. The size correction (after Kumagai and Oba) uses a static permittivity of 9.7 to 11.6 by axis. Of the structures in PBEsol, 48 began from random distortions on the reported site, at charges of +1, 0, −1 and −2. Where PBEsol left other forms near the best there, the lowest few were relaxed in r²SCAN too. Last, three in PBEsol began from the best structure of a nearby charge. That stage, with its finds carried to nearby charges, lowered the first supercell's own state by 0.15 eV at +1, 0.90 eV at −1 and 0.77 eV at −2. Each of three sites of Al had its own search through the charges. The numbers here are for the site Al1, on which the defect costs least in r²SCAN, to within 0.05 eV, at a charge of 0.", "The levels on the other sites are only for information, and are from r²SCAN's energies in the first supercell, counted from HSE06's valence-band top.", "Only the nearest neighbours are listed, so longer bonds may be left out.", "An element's sites are numbered in the order in which the structure lists them.", "Every value leaves out spin–orbit coupling, which in r²SCAN hardly changes the host's gap.", "The host was relaxed with its symmetry kept. On a coarser k-mesh that both codes took, VASP's gap with the supercell's PAW files differs from our DFT code's in HSE06 by −0.021 eV (−0.6%), and in DD-RSH-CAM by −0.032 eV (−0.8%).", "DD-RSH-CAM's share of exact exchange comes from the electronic permittivity in r²SCAN, and wasn't made self-consistent. Fitted to the screening in the random-phase approximation on r²SCAN's bands, its inverse range is 1.39 Å⁻¹.", "The search can still miss a lower structure. In 91 settled defects of a random sample, twelve further random starting structures at each charge that they held lowered the least energy at some Fermi level by over 0.1 eV in 11, in r²SCAN's first supercell. The median of those falls was 0.4 eV (17% of the gap), and the largest 1.9 eV. Counting unstable charges too, 27 of 424 states fell by over 0.1 eV. This record's values include no such further random structures.", "At a charge of +1, the stage with random starts replaced the search's earlier state, for a gain of under 0.5 eV. That earlier state didn't go on to any larger supercell or hybrid, where it could be the lower. ", "To scale any error here, 0.1 eV is 2.7% of this crystal's gap in HSE06. The tests and other runs of ours that the methods' notes cite mostly used earlier builds of the programs."], "on r²SCAN": ["Aligned by the mean electrostatic potential, HSE06's valence-band top lies 0.67 eV below r²SCAN's, and its conduction-band bottom 0.05 eV above r²SCAN's, whose gap is 2.99 eV with the supercell's settings. Unless it is said below, a deep level stays put while those edges move, so its depth changes by that edge's shift.", "With r²SCAN, VASP also relaxed the states that are stable or nearly so in a larger supercell, of 144 atoms whose images lie 12.4 Å apart, and corrected them likewise. That changed their energies by +0.03 eV at +1, +0.14 eV at 0, +0.23 eV at −1 and +0.23 eV at −2. The results include those changes, while the structures and the relaxation that follows a capture are the first cell's. Any other charge takes the change of the nearest one that was repeated. Counting from the valence-band top, the first cell alone gave (+1/−1) at 2.49 eV. A still larger cell might move (+1/−1) by up to as much again, either way.", "The level (+1/−1) takes more than one electron at once, but there the charge 0 lies 0.07 eV higher, so near that a negative U isn't shown.", "At a charge of +1, it has 3 N at 1.36 to 1.42 Å, where Al had 4 N at 1.91 to 2.06 Å (of which 1 N is now 3.42 Å away), and lies 0.9 Å off the site, and one N atom has moved 0.9 Å off its site. At a charge of −1, it has 2 N at 1.37 Å, where Al had 4 N at 1.91 to 2.06 Å (of which 2 N are now 3.19 to 3.38 Å away), and lies 1.2 Å off the site, and one Al atom has moved 1.2 Å towards the defect's site.", "These energies put the crystal 276 meV per atom above its competing phases of other formulas, so it is taken as level with them, which narrows the chemical potentials' range or fixes them.", "At a charge of −1 the defect can capture a hole from the valence-band top, which frees 2.53 eV. The atoms then move, by 10.1 amu^½ Å in mass-weighted distance, and give 1.16 eV to phonons, so the emission peaks at 1.36 eV. Of that relaxation, 0.19 eV is the correction for the cell's size, mostly for the ions' polarisation beyond it. The motion and its forces are only those within the cell. Any error in HSE06's gap passes into these energies. So this capture's relaxation probably includes a step from one well to another, which one pair of parabolas doesn't describe, and no phonon energy, Huang–Rhys factor, barrier or width is given. This capture is at the level (0/−1), 2.53 eV above the valence-band top and 1.18 eV below the conduction-band bottom. That isn't among the levels above, since the state at a charge of 0 misses being stable by 0.07 eV where it comes nearest. In that state, with one unpaired electron and 50% of the atoms' spin on one Y and one Al, it has 3 N at 1.33 to 1.41 Å, where Al had 4 N at 1.91 to 2.06 Å (of which 1 N is now 3.51 Å away), and lies 0.9 Å off the site, and one N atom has moved 1.1 Å off its site. The hole is taken from its band's edge, though by this method it first traps itself in this crystal, by perhaps 0.18 eV, which would lower the zero-phonon line by as much. In our tests of an earlier version of this method in GaN, emission peaks were 0.15 to 0.9 eV too low, or 4 to 26% of its gap.", "The search stops at a charge of −2, though the defect may have room for more electrons. So a level may be missing, and the formation energy too high where the Fermi level is high. Runs beyond it were made, but some didn't settle or moved atoms too far out for this cell.", "N₂ is taken as no richer than at 1000 K and 1 bar, and all else is at 0 K. No growth is in equilibrium with so unstable a crystal. ", "HSE06 often makes so wide a gap too narrow, by a few tenths of an eV or, in the widest, by over 2 eV, so levels may lie further from one edge or both than is given, and one just inside the true gap may be missed. The edges' error also passes into the formation energies of charged states, and of those with a shallow or localised carrier.", "The chemical potentials rest on energies at 0 K in r²SCAN, by our DFT code, of the elements, the host and any competing phases, each relaxed within its symmetry and searched for lower magnetic states in small cells. Those phases were picked from lists of known and predicted crystals by earlier calculations and learned potentials' estimates, so one may have been missed. Unmeasured cells that seem to be only the host with a little of the guest weren't counted."], "on HSE06": ["Our DFT code then relaxed the perfect cell and four of the defect's structures in HSE06, on the same lattice. The perfect cell's atoms moved by up to 0.01 Å, which gained 0.02 eV, and the defect's structures were given the same moves beforehand. The valence-band top and the gap of 3.73 eV are HSE06's by our DFT code for the crystal's own cell, whose atoms were relaxed likewise, but on a k-mesh and with its symmetry kept. That widened the gap by 0.02 eV.", "At each structure's end our DFT code searched for a lower electronic state, with the net spin free. The atoms were held in that search, so it can miss a state that is lower only once they have moved. For the states that count it found none more than 0.03 eV lower.", "With r²SCAN, VASP also relaxed the states that are stable or nearly so in a larger supercell, of 144 atoms whose images lie 12.4 Å apart, and corrected them likewise. That changed their energies by +0.03 eV at +1, +0.14 eV at 0, +0.23 eV at −1 and +0.23 eV at −2. HSE06 wasn't run in that cell, and its energies at those charges are given the same changes. A still larger cell might move a level by up to as much again, either way. Any other charge takes the change of the nearest one that was repeated.", "As the Fermi level rises through the gap, the defect's charge goes from +1 to −1. (+1/−1) lies 2.61 eV above the valence-band top and 1.12 eV below the conduction-band bottom. It takes more than one electron at once, but there the charge 0 lies 0.05 eV higher, so near that a negative U isn't shown.", "Counting from the valence-band top, the study from r²SCAN's energies, in HSE06's gap of 3.71 eV on r²SCAN's structure, has (+1/−1) at 2.59 eV.", "At a charge of +1, it has 3 N at 1.35 to 1.42 Å, where Al had 4 N at 1.91 to 2.07 Å (of which 1 N is now 3.44 Å away), and lies 0.9 Å off the site, and one N atom has moved 0.9 Å off its site. At a charge of −1, it has 2 N at 1.37 Å, where Al had 4 N at 1.91 to 2.07 Å (of which 2 N are now 3.21 to 3.39 Å away), and lies 1.2 Å off the site, and one Al atom has moved 1.2 Å towards the defect's site.", "The defect's own relaxation in HSE06 gained 0.02 eV at +1, 0.02 eV at 0, 0.02 eV at −1 and 0.03 eV at −2.", "The following capture's numbers are only for information, and aren't settled, since one of its two states isn't counted as stable. At a charge of −1 the defect can capture a hole from the valence-band top, which frees 2.55 eV. The atoms then move, by 10.1 amu^½ Å in mass-weighted distance, and give 1.45 eV to phonons, so the emission peaks at 1.10 eV. Of that relaxation, 0.20 eV is the correction for the cell's size, mostly for the ions' polarisation beyond it. The motion and its forces are only those within the cell. Any error in HSE06's gap passes into these energies. So this capture's relaxation probably includes a step from one well to another, which one pair of parabolas doesn't describe, and no phonon energy, Huang–Rhys factor, barrier or width is given. This capture is at the level (0/−1), 2.55 eV above the valence-band top and 1.18 eV below the conduction-band bottom. That isn't among the levels above, since the state at a charge of 0 misses being stable by 0.05 eV where it comes nearest. In that state, with one unpaired electron and 52% of the atoms' spin on one Al and one Y, it has 3 N at 1.33 to 1.41 Å, where Al had 4 N at 1.91 to 2.07 Å (of which 1 N is now 3.53 Å away), and lies 0.9 Å off the site, and one N atom has moved 1.1 Å off its site.", "The search stops at a charge of −2, though the defect may have room for more electrons. So a level may be missing where the Fermi level is high. Runs beyond it were made, but some didn't settle or moved atoms too far out for this cell.", "HSE06 often makes so wide a gap too narrow, by a few tenths of an eV or, in the widest, by over 2 eV, so levels may lie further from one edge or both than is given, and one just inside the true gap may be missed."], "on DD-RSH-CAM": ["Our DFT code then relaxed the perfect cell and four of the defect's structures in DD-RSH-CAM, on the same lattice. The perfect cell's atoms moved by up to 0.01 Å, which gained 0.03 eV, and the defect's structures were given the same moves beforehand. The valence-band top and the gap of 4.26 eV are DD-RSH-CAM's by our DFT code for the crystal's own cell, whose atoms were relaxed likewise, but on a k-mesh and with its symmetry kept. That widened the gap by 0.04 eV. DD-RSH-CAM's share of exact exchange falls from 100% at short range to 20% at long range, which is the inverse of the crystal's electronic permittivity, and is half way between at 0.3 Å.", "At each structure's end our DFT code searched for a lower electronic state, with the net spin free. The atoms were held in that search, so it can miss a state that is lower only once they have moved. For the states that count it found none more than 0.03 eV lower.", "With r²SCAN, VASP also relaxed the states that are stable or nearly so in a larger supercell, of 144 atoms whose images lie 12.4 Å apart, and corrected them likewise. That changed their energies by +0.03 eV at +1, +0.14 eV at 0, +0.23 eV at −1 and +0.23 eV at −2. DD-RSH-CAM wasn't run in that cell, and its energies at those charges are given the same changes. A still larger cell might move a level by up to as much again, either way. Any other charge takes the change of the nearest one that was repeated.", "As the Fermi level rises through the gap, the defect's charge goes from +1 to −1. (+1/−1) lies 3.03 eV above the valence-band top and 1.23 eV below the conduction-band bottom. It takes more than one electron at once, but there the charge 0 lies 0.07 eV higher, so near that a negative U isn't shown.", "Counting from the valence-band top, the study from r²SCAN's energies, in HSE06's gap of 3.7 eV, has (+1/−1) at 2.59 eV. That puts (+1/−1) 1.12 eV below HSE06's conduction-band bottom.", "At a charge of +1, it has 3 N at 1.35 to 1.41 Å, where Al had 4 N at 1.91 to 2.07 Å (of which 1 N is now 3.48 Å away), and lies 0.9 Å off the site, and one N atom has moved 0.9 Å off its site. At a charge of −1, it has 2 N at 1.36 Å, where Al had 4 N at 1.91 to 2.07 Å (of which 2 N are now 3.23 to 3.40 Å away), and lies 1.2 Å off the site, and one Al atom has moved 1.2 Å towards the defect's site.", "The defect's own relaxation in DD-RSH-CAM gained 0.04 eV at +1, 0.04 eV at 0, 0.04 eV at −1 and 0.05 eV at −2.", "The following capture's numbers are only for information, and aren't settled, since one of its two states isn't counted as stable. At a charge of −1 the defect can capture a hole from the valence-band top, which frees 2.96 eV. The atoms then move, by 10.2 amu^½ Å in mass-weighted distance, and give 1.41 eV to phonons, so the emission peaks at 1.55 eV. Of that relaxation, 0.20 eV is the correction for the cell's size, mostly for the ions' polarisation beyond it. The motion and its forces are only those within the cell. Any error in DD-RSH-CAM's gap passes into these energies. So this capture's relaxation probably includes a step from one well to another, which one pair of parabolas doesn't describe, and no phonon energy, Huang–Rhys factor, barrier or width is given. This capture is at the level (0/−1), 2.96 eV above the valence-band top and 1.30 eV below the conduction-band bottom. That isn't among the levels above, since the state at a charge of 0 misses being stable by 0.07 eV where it comes nearest. In that state, with one unpaired electron and 51% of the atoms' spin on one Al and one Y, it has 3 N at 1.32 to 1.40 Å, where Al had 4 N at 1.91 to 2.07 Å (of which 1 N is now 3.57 Å away), and lies 0.9 Å off the site, and one N atom has moved 1.1 Å off its site.", "The search stops at a charge of −2, though the defect may have room for more electrons. So a level may be missing where the Fermi level is high. Runs beyond it were made, but some didn't settle or moved atoms too far out for this cell."]}, "run_times": ["HSE06 single point, with a search for lower states, in our DFT code, 2 runs (72 atoms): 175 to 558 s each on 8 vCPUs (AMD EPYC, Intel Xeon).", "HSE06 relaxation, with a search for lower states, in our DFT code, 5 runs (72 atoms): 117 to 932 s each on 8 vCPUs (AMD EPYC, Intel Xeon).", "HSE06 band edges of the host in our DFT code (8 atoms): 15 s on 16 vCPUs (AMD EPYC).", "HSE06 relaxation of the host's own cell in our DFT code (8 atoms): 34 s on 8 vCPUs (AMD EPYC).", "HSE06 band edges of the host in our DFT code (8 atoms): 35 s on 8 vCPUs (Intel Xeon).", "DD-RSH-CAM single point, with a search for lower states, in our DFT code, 2 runs (72 atoms): 261 to 557 s each on 8 vCPUs (AMD EPYC, Intel Xeon).", "DD-RSH-CAM relaxation, with a search for lower states, in our DFT code, 5 runs (72 atoms): 179 to 1,703 s each on 8 vCPUs (AMD EPYC, Intel Xeon).", "DD-RSH-CAM band edges of the host in our DFT code (8 atoms): 25 s on 16 vCPUs (AMD EPYC).", "DD-RSH-CAM relaxation of the host's own cell in our DFT code (8 atoms): 42 s on 8 vCPUs (AMD EPYC).", "DD-RSH-CAM band edges of the host in our DFT code (8 atoms): 39 s on 8 vCPUs (AMD EPYC).", "HSE06 single point of a reference in our DFT code, 2 runs (1 to 4 atoms): 12 to 26 s each on 8 vCPUs (AMD EPYC).", "r²SCAN single point, with a search for lower states, in our DFT code, 3 runs (72 atoms): 29 to 53 s each on 8 vCPUs (AMD EPYC, Intel Xeon).", "r²SCAN single point of a reference in our DFT code, 2 runs (1 to 4 atoms): 3 to 4 s each on 8 vCPUs (AMD EPYC).", "G₀W₀ of the host in our DFT code (8 atoms): 34 s on 16 vCPUs (Intel Xeon).", "G₀W₀ of a doped supercell in our DFT code, 2 runs (72 atoms): 35 to 104 s each on 16 vCPUs (Intel Xeon)."]}